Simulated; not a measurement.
{"formula": "Ba2SnTe3", "space_group": "C2/c", "property": "band gap under pressure", "method": {"name": "r²SCAN+rVV10, from cells of slightly less and more volume with the shape and atoms relaxed, at 0 K", "program": "dft", "known_error": "In our tests of r²SCAN on nine mostly stiff crystals without moments, the gap's dE/d ln V was on average 1.0 eV from the measured one and its dE/dP 7 meV per GPa, though a soft crystal's error per GPa can be many times that."}, "notes": ["The slopes leave out spin–orbit coupling, which can change them.", "The remaining notes are on the crystal's structure and ground state.", "The gap in r²SCAN+rVV10 is typically 20 to 30% too narrow, by our tests."], "values": {"gap_slope_with_pressure_meV_per_GPa": -98.5, "gap_slope_with_log_volume_eV": 3.13, "least_direct_gap_slope_with_log_volume_eV": 3.1, "hydrostatic_bulk_modulus_GPa": 31.8}, "structure": {"cell": {"a": 15.257, "b": 6.917, "c": 9.625, "beta": 108.39}, "sites": [["Ba", "8f", 0.1691, 0.0009, 0.0845], ["Sn", "4e", 0, 0.474, 0.25], ["Te", "4e", 0, 0.0443, 0.25], ["Te", "8f", 0.155, 0.4994, 0.5776]], "relaxed_in": "r²SCAN+rVV10", "starting_structure": "a calculated one from the Alexandria database"}, "ground_state": {"method": "r²SCAN+rVV10", "program": "dft", "energy_above_hull_meV_per_atom": 51, "band_gap_eV": 1.93, "band_gap_with_spin_orbit_eV": 1.86, "magnetic_order": "none"}, "notes_on_the_results": {"notes": ["With 2% less and more volume (steps of 0.02 in ln V), and the shape and atoms relaxed, the pressure changes by +0.67 and −0.61 GPa, which is a bulk modulus of 31.8 GPa. Each 1% of volume changes a by 0.28%, b by 0.39% and c by 0.33%, and the angles too.", "The r²SCAN+rVV10 gap changes by −63 meV when squeezed and by +62 meV when stretched, so dE/d ln V is 3.13 eV and dE/dP is −98.5 meV per GPa.", "The least direct gap changes by −63 meV when squeezed and by +61 meV when stretched, so its dE/d ln V is 3.10 eV and its dE/dP is −97.5 meV per GPa."]}, "run_times": {"this_property": ["r²SCAN+rVV10 relaxation in a fixed cell, 7 runs (12 atoms, 100 k-points): from 14 s (3 steps) to 32 s (5 steps) on 16 vCPUs (AMD EPYC), summing to 2.7 min.", "r²SCAN+rVV10 single point with band energies, 3 runs (12 atoms, 30 k-points, bands at 26 k-points): 9 to 11 s each on 16 vCPUs (AMD EPYC), summing to 30 s.", "Together these used 51 vCPU-minutes."]}}